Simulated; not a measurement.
{"series": "The ions of HfF3X, in the gas", "what_changes": "the ligand X", "about": "These values are gathered from the members' own records, and the series may have further members that aren't given here. A pair of members is compared in the methods that have both. The methods disagree on it if two put it in opposite orders, each by more than any stated margin, and it's otherwise too close to tell if one is within that margin. Signs are counted likewise. A percentage is null where the mean size is within the margin. Agreement between methods doesn't show that they're right.", "quantities": [{"quantity": "the vertical ionisation energy, in eV", "methods_and_checks": ["Single points in PySCF, in a triple-zeta basis with diffuse functions (quadruple zeta for CCSD(T)), on ωB97X-D3(BJ) structures, with a shared spin–orbit shift and, unless the value is vertical, zero-point energy. A member may never have been made. The check that follows covers only the members that are marked as within it. On 24 measured vertical ionisation energies of transition metals' compounds (d⁰ and d¹⁰ halides and oxides, metallocenes and two carbonyls), ωB97M-V is off by a mean of 0.22 eV (2.3%), which passes the limit of 5% that was set beforehand, as do its trends."], "members": [{"member": "HfCpF3 (X = Cp)", "ωB97M-V": 9.87, "PBE0-D3(BJ)": 9.8, "r²SCAN-D4": 9.66, "B2GP-PLYP-D3(BJ)": 9.9}, {"member": "HfHF3 (X = H)", "ωB97M-V": 12.16, "PBE0-D3(BJ)": 11.89, "r²SCAN-D4": 11.8, "B2GP-PLYP-D3(BJ)": 11.92, "CCSD(T)": 11.99}, {"member": "HfMeF3 (X = Me)", "ωB97M-V": 11.02, "PBE0-D3(BJ)": 10.9, "r²SCAN-D4": 10.75, "B2GP-PLYP-D3(BJ)": 10.91, "CCSD(T)": 10.96}, {"member": "HfF4 (X = F)", "note": "ωB97M-V is 0.38 eV from CCSD(T) for this value, so the main value is unsure.", "ωB97M-V": 15.04, "PBE0-D3(BJ)": 14.44, "r²SCAN-D4": 13.82, "B2GP-PLYP-D3(BJ)": 14.96, "CCSD(T)": 15.42}, {"member": "HfF3Cl (X = Cl)", "ωB97M-V": 12.64, "PBE0-D3(BJ)": 12.55, "r²SCAN-D4": 12.42, "B2GP-PLYP-D3(BJ)": 12.61, "CCSD(T)": 12.66}, {"member": "HfF3(NH2) (X = NH2, amido)", "ωB97M-V": 10.62, "PBE0-D3(BJ)": 10.49, "r²SCAN-D4": 10.37, "B2GP-PLYP-D3(BJ)": 10.58, "CCSD(T)": 10.65}, {"member": "HfF3(NMe2) (X = NMe2, dimethylamido)", "ωB97M-V": 9.09, "PBE0-D3(BJ)": 8.97, "r²SCAN-D4": 8.84, "B2GP-PLYP-D3(BJ)": 9.13, "CCSD(T)": 9.22}, {"member": "HfF3(OH) (X = OH, hydroxo)", "ωB97M-V": 12.95, "PBE0-D3(BJ)": 12.72, "r²SCAN-D4": 12.42, "B2GP-PLYP-D3(BJ)": 12.99, "CCSD(T)": 13.05}], "agreement": {"margin": 0.05, "all methods": {"on_each_member's_sign": {"agree": 8, "disagree": 0}, "on_each_pair's_order": {"agree": 27, "disagree": 0, "too_close_to_tell": 1}}, "PBE0-D3(BJ) against ωB97M-V": {"on_each_member's_sign": {"agree": 8, "disagree": 0}, "on_each_pair's_order": {"agree": 28, "disagree": 0}, "mean_difference": -0.204, "mean_absolute_difference_as_percent_of_the_mean_size": 1.7, "mean_absolute_difference_in_changes_between_members_as_percent_of_their_mean_size": 7.7}, "r²SCAN-D4 against ωB97M-V": {"on_each_member's_sign": {"agree": 8, "disagree": 0}, "on_each_pair's_order": {"agree": 27, "disagree": 0, "too_close_to_tell": 1}, "mean_difference": -0.414, "mean_absolute_difference_as_percent_of_the_mean_size": 3.5, "mean_absolute_difference_in_changes_between_members_as_percent_of_their_mean_size": 14.0}, "B2GP-PLYP-D3(BJ) against ωB97M-V": {"on_each_member's_sign": {"agree": 8, "disagree": 0}, "on_each_pair's_order": {"agree": 28, "disagree": 0}, "mean_difference": -0.0487, "mean_absolute_difference_as_percent_of_the_mean_size": 0.7, "mean_absolute_difference_in_changes_between_members_as_percent_of_their_mean_size": 4.7}, "CCSD(T) against ωB97M-V": {"on_each_member's_sign": {"agree": 7, "disagree": 0}, "on_each_pair's_order": {"agree": 21, "disagree": 0}, "mean_difference": 0.0614, "mean_absolute_difference_as_percent_of_the_mean_size": 1.1, "mean_absolute_difference_in_changes_between_members_as_percent_of_their_mean_size": 8.7}}}, {"quantity": "the adiabatic ionisation energy, in eV", "methods_and_checks": ["Single points in PySCF, in a triple-zeta basis with diffuse functions (quadruple zeta for CCSD(T)), on ωB97X-D3(BJ) structures, with a shared spin–orbit shift and, unless the value is vertical, zero-point energy. A member may never have been made. Each ion has the lowest form that any start reached. Other isomers weren't searched for, and may lie lower. The check that follows covers only the members that are marked as within it. On 23 measured adiabatic ionisation energies of transition metals' compounds (small oxides, carbonyls, Cp compounds and three monofluorides), ωB97M-V is off by a mean of 0.22 eV (2.9%), which passes the limit of 5% that was set beforehand, as do its trends."], "members": [{"member": "HfCpF3 (X = Cp)", "ωB97M-V": 9.33, "PBE0-D3(BJ)": 9.27, "r²SCAN-D4": 9.16, "B2GP-PLYP-D3(BJ)": 9.37}, {"member": "HfHF3 (X = H)", "ωB97M-V": 11.15, "PBE0-D3(BJ)": 10.93, "r²SCAN-D4": 10.92, "B2GP-PLYP-D3(BJ)": 11.0, "CCSD(T)": 11.09}, {"member": "HfMeF3 (X = Me)", "ωB97M-V": 10.04, "PBE0-D3(BJ)": 9.93, "r²SCAN-D4": 9.82, "B2GP-PLYP-D3(BJ)": 9.95, "CCSD(T)": 10.0}, {"member": "HfF4 (X = F)", "ωB97M-V": 14.04, "PBE0-D3(BJ)": 13.87, "r²SCAN-D4": 13.72, "B2GP-PLYP-D3(BJ)": 14.25, "CCSD(T)": 14.34}, {"member": "HfF3Cl (X = Cl)", "ωB97M-V": 12.06, "PBE0-D3(BJ)": 12.02, "r²SCAN-D4": 12.04, "B2GP-PLYP-D3(BJ)": 12.03, "CCSD(T)": 12.06}, {"member": "HfF3(NH2) (X = NH2, amido)", "ωB97M-V": 9.97, "PBE0-D3(BJ)": 9.87, "r²SCAN-D4": 9.81, "B2GP-PLYP-D3(BJ)": 9.94, "CCSD(T)": 9.97}, {"member": "HfF3(NMe2) (X = NMe2, dimethylamido)", "note": "HfF3(NMe2)⁺ keeps 1 imaginary mode, of up to 66i cm⁻¹, which pushing the atoms that way didn't remove.", "ωB97M-V": 8.53, "PBE0-D3(BJ)": 8.42, "r²SCAN-D4": 8.34, "B2GP-PLYP-D3(BJ)": 8.57, "CCSD(T)": 8.63}, {"member": "HfF3(OH) (X = OH, hydroxo)", "ωB97M-V": 12.0, "PBE0-D3(BJ)": 11.89, "r²SCAN-D4": 11.87, "B2GP-PLYP-D3(BJ)": 12.03, "CCSD(T)": 12.06}], "agreement": {"margin": 0.05, "all methods": {"on_each_member's_sign": {"agree": 8, "disagree": 0}, "on_each_pair's_order": {"agree": 26, "disagree": 0, "too_close_to_tell": 2}}, "PBE0-D3(BJ) against ωB97M-V": {"on_each_member's_sign": {"agree": 8, "disagree": 0}, "on_each_pair's_order": {"agree": 28, "disagree": 0}, "mean_difference": -0.115, "mean_absolute_difference_as_percent_of_the_mean_size": 1.1, "mean_absolute_difference_in_changes_between_members_as_percent_of_their_mean_size": 3.1}, "r²SCAN-D4 against ωB97M-V": {"on_each_member's_sign": {"agree": 8, "disagree": 0}, "on_each_pair's_order": {"agree": 27, "disagree": 0, "too_close_to_tell": 1}, "mean_difference": -0.18, "mean_absolute_difference_as_percent_of_the_mean_size": 1.7, "mean_absolute_difference_in_changes_between_members_as_percent_of_their_mean_size": 4.7}, "B2GP-PLYP-D3(BJ) against ωB97M-V": {"on_each_member's_sign": {"agree": 8, "disagree": 0}, "on_each_pair's_order": {"agree": 26, "disagree": 0, "too_close_to_tell": 2}, "mean_difference": 0.0025, "mean_absolute_difference_as_percent_of_the_mean_size": 0.7, "mean_absolute_difference_in_changes_between_members_as_percent_of_their_mean_size": 5.8}, "CCSD(T) against ωB97M-V": {"on_each_member's_sign": {"agree": 7, "disagree": 0}, "on_each_pair's_order": {"agree": 19, "disagree": 0, "too_close_to_tell": 2}, "mean_difference": 0.0514, "mean_absolute_difference_as_percent_of_the_mean_size": 0.7, "mean_absolute_difference_in_changes_between_members_as_percent_of_their_mean_size": 6.3}}}, {"quantity": "the adiabatic electron affinity, in eV", "methods_and_checks": ["Single points in PySCF, in a triple-zeta basis with diffuse functions (quadruple zeta for CCSD(T)), on ωB97X-D3(BJ) structures, with a shared spin–orbit shift and, unless the value is vertical, zero-point energy. A member may never have been made. Each ion has the lowest form that any start reached. Other isomers weren't searched for, and may lie lower. The check that follows covers only the members that are marked as within it. On 36 measured adiabatic electron affinities of transition metals' compounds (mostly oxides and carbonyls, with only two halides), ωB97M-V is off by a mean of 0.20 eV (9.8%), which passes the limit of 12% that was set beforehand, as do its trends."], "members": [{"member": "HfCpF3 (X = Cp)", "note": "In ωB97M-V the anion lies above the neutral and a free electron, so it's at best metastable.", "ωB97M-V": -0.15, "PBE0-D3(BJ)": -0.11, "r²SCAN-D4": -0.06, "B2GP-PLYP-D3(BJ)": -0.15}, {"member": "HfHF3 (X = H)", "ωB97M-V": 0.21, "PBE0-D3(BJ)": 0.26, "r²SCAN-D4": 0.28, "B2GP-PLYP-D3(BJ)": 0.21, "CCSD(T)": 0.23}, {"member": "HfMeF3 (X = Me)", "ωB97M-V": 0.07, "PBE0-D3(BJ)": 0.11, "r²SCAN-D4": 0.13, "B2GP-PLYP-D3(BJ)": 0.09, "CCSD(T)": 0.14}, {"member": "HfF4 (X = F)", "ωB97M-V": 0.38, "PBE0-D3(BJ)": 0.41, "r²SCAN-D4": 0.43, "B2GP-PLYP-D3(BJ)": 0.4, "CCSD(T)": 0.41}, {"member": "HfF3Cl (X = Cl)", "ωB97M-V": 0.62, "PBE0-D3(BJ)": 0.63, "r²SCAN-D4": 0.65, "B2GP-PLYP-D3(BJ)": 0.62, "CCSD(T)": 0.64}, {"member": "HfF3(NH2) (X = NH2, amido)", "ωB97M-V": 0.04, "PBE0-D3(BJ)": 0.06, "r²SCAN-D4": 0.09, "B2GP-PLYP-D3(BJ)": 0.08, "CCSD(T)": 0.14}, {"member": "HfF3(NMe2) (X = NMe2, dimethylamido)", "ωB97M-V": 0.06, "PBE0-D3(BJ)": 0.07, "r²SCAN-D4": 0.1, "B2GP-PLYP-D3(BJ)": 0.06, "CCSD(T)": 0.14}, {"member": "HfF3(OH) (X = OH, hydroxo)", "ωB97M-V": 0.0, "PBE0-D3(BJ)": 0.06, "r²SCAN-D4": 0.08, "B2GP-PLYP-D3(BJ)": 0.03, "CCSD(T)": 0.07}], "agreement": {"margin": 0.05, "all methods": {"on_each_member's_sign": {"agree": 6, "disagree": 0, "too_close_to_tell": 2}, "on_each_pair's_order": {"agree": 22, "disagree": 0, "too_close_to_tell": 6}}, "PBE0-D3(BJ) against ωB97M-V": {"on_each_member's_sign": {"agree": 6, "disagree": 0, "too_close_to_tell": 2}, "on_each_pair's_order": {"agree": 22, "disagree": 0, "too_close_to_tell": 6}, "mean_difference": 0.0325, "mean_absolute_difference_as_percent_of_the_mean_size": 17.0, "mean_absolute_difference_in_changes_between_members_as_percent_of_their_mean_size": 7.9}, "r²SCAN-D4 against ωB97M-V": {"on_each_member's_sign": {"agree": 6, "disagree": 0, "too_close_to_tell": 2}, "on_each_pair's_order": {"agree": 22, "disagree": 0, "too_close_to_tell": 6}, "mean_difference": 0.0588, "mean_absolute_difference_as_percent_of_the_mean_size": 30.7, "mean_absolute_difference_in_changes_between_members_as_percent_of_their_mean_size": 8.8}, "B2GP-PLYP-D3(BJ) against ωB97M-V": {"on_each_member's_sign": {"agree": 6, "disagree": 0, "too_close_to_tell": 2}, "on_each_pair's_order": {"agree": 23, "disagree": 0, "too_close_to_tell": 5}, "mean_difference": 0.0138, "mean_absolute_difference_as_percent_of_the_mean_size": 7.2, "mean_absolute_difference_in_changes_between_members_as_percent_of_their_mean_size": 6.5}, "CCSD(T) against ωB97M-V": {"on_each_member's_sign": {"agree": 5, "disagree": 0, "too_close_to_tell": 2}, "on_each_pair's_order": {"agree": 17, "disagree": 0, "too_close_to_tell": 4}, "mean_difference": 0.0557, "mean_absolute_difference_as_percent_of_the_mean_size": 28.3, "mean_absolute_difference_in_changes_between_members_as_percent_of_their_mean_size": 14.9}}}, {"quantity": "the peak of the total cross section for ionisation by electrons, in Å²", "methods_and_checks": ["The binary-encounter-Bethe (BEB) model, on PySCF's Hartree–Fock orbitals with its threshold moved to DFT's ionisation energy, or on G₀W₀'s levels from ωB97X-D3(BJ). Both have core potentials beyond Ne. On 1 measured peak cross section of a transition metal's compound, BEB on Hartree–Fock's levels is off by 0.30 Å² (2.0%), but that is too few to judge."], "members": [{"member": "HfCpF3 (X = Cp)", "BEB on Hartree–Fock's levels": 15.5, "BEB on G₀W₀'s levels": 17.9}, {"member": "HfHF3 (X = H)", "BEB on Hartree–Fock's levels": 6.45, "BEB on G₀W₀'s levels": 7.66}, {"member": "HfMeF3 (X = Me)", "BEB on Hartree–Fock's levels": 8.84, "BEB on G₀W₀'s levels": 10.3}, {"member": "HfF4 (X = F)", "BEB on Hartree–Fock's levels": 7.08, "BEB on G₀W₀'s levels": 8.18}, {"member": "HfF3Cl (X = Cl)", "BEB on Hartree–Fock's levels": 8.72, "BEB on G₀W₀'s levels": 10.1}, {"member": "HfF3(NH2) (X = NH2, amido)", "BEB on Hartree–Fock's levels": 8.4, "BEB on G₀W₀'s levels": 9.92}, {"member": "HfF3(NMe2) (X = NMe2, dimethylamido)", "BEB on Hartree–Fock's levels": 13.1, "BEB on G₀W₀'s levels": 15.2}, {"member": "HfF3(OH) (X = OH, hydroxo)", "BEB on Hartree–Fock's levels": 7.84, "BEB on G₀W₀'s levels": 9.17}], "agreement": {"BEB on G₀W₀'s levels against BEB on Hartree–Fock's levels": {"on_each_member's_sign": {"agree": 8, "disagree": 0}, "on_each_pair's_order": {"agree": 28, "disagree": 0}, "mean_difference": 1.56, "mean_absolute_difference_as_percent_of_the_mean_size": 16.5, "mean_absolute_difference_in_changes_between_members_as_percent_of_their_mean_size": 14.7}}}, {"quantity": "the mean static electronic polarisability, in Å³", "methods_and_checks": ["ωB97M-V without its VV10 term, in PySCF, with all electrons in x2c-TZVPPall and diffuse functions. The polarisability is the electronic part alone, from the dipole in small static fields. The check that follows covers only the members that are marked as within it. On 16 measured polarisabilities (of hydrides, halides, three metallocenes and OsO4), ωB97M-V is off by a mean of 0.31 Å³ (3.6%), which passes the limit of 6% that was set beforehand, as do its trends."], "members": [{"member": "HfCpF3 (X = Cp)", "ωB97M-V": 12.5}, {"member": "HfHF3 (X = H)", "ωB97M-V": 5.67}, {"member": "HfMeF3 (X = Me)", "ωB97M-V": 7.41}, {"member": "HfF4 (X = F)", "ωB97M-V": 5.09}, {"member": "HfF3Cl (X = Cl)", "ωB97M-V": 7.26}, {"member": "HfF3(NH2) (X = NH2, amido)", "ωB97M-V": 6.69}, {"member": "HfF3(NMe2) (X = NMe2, dimethylamido)", "ωB97M-V": 10.5}, {"member": "HfF3(OH) (X = OH, hydroxo)", "ωB97M-V": 5.82}]}]}